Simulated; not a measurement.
{"formula": "Mg3Ag12Ga", "space_group": "P4/mmm", "property": "Bader charges", "method": {"name": "r²SCAN, with Bader's analysis of the density", "program": "our DFT code", "known_error": "In our tests on over 100 crystals, our DFT code's and VASP's mean charges of an element differed by 0.01 e in the median, and by about 0.3 e at most, in perchlorates, where our DFT code's match a calculation with all the electrons."}, "notes": ["Sites are numbered by element in the order of the structure's list, and are given only where an element's atoms differ by 0.05 e or more.", "A Bader charge is not an oxidation state: in a salt it's usually smaller, and in an alloy it also counts how the atoms share the space.", "Our own script averages the atoms' charges, and gives any maximum of the density on a bond between two like atoms of a non-metal or metalloid to those atoms.", "Electrons between the atoms, as in an electride, count as an atom's unless the density has a maximum there."], "values": {"mean_charges_e": {"Mg": 1.57, "Ag": -0.41, "Ga": 0.24}, "charges_of_unlike_sites_e": {"Ag1": -0.52, "Ag2": -0.08, "Ag3": -0.52, "Ag4": -0.53, "Ag5": -0.3}, "mean_basin_volumes_Å3": {"Mg": 6.2, "Ag": 20.2, "Ga": 15.8}}, "structure": {"cell": {"a": 4.121, "c": 16.325}, "sites": [["Mg", "1a", 0, 0, 0], ["Mg", "2g", 0, 0, 0.251], ["Ag", "1c", 0.5, 0.5, 0], ["Ag", "1d", 0.5, 0.5, 0.5], ["Ag", "2h", 0.5, 0.5, 0.2516], ["Ag", "4i", 0, 0.5, 0.1255], ["Ag", "4i", 0, 0.5, 0.3773], ["Ga", "1b", 0, 0, 0.5]], "relaxed_in": "r²SCAN", "starting_structure": "a calculated one from the Alexandria database"}, "ground_state": {"method": "r²SCAN", "program": "our DFT code", "energy_above_hull_meV_per_atom": 12, "magnetic_order": "none"}, "run_times": {"this_property": ["Our DFT code, r²SCAN single point with Bader charges (16 atoms, 768 k-points): 32 s on 16 vCPUs (Intel Xeon)."]}}